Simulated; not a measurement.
{"formula": "CsCa(N3)3·H2O", "space_group": "P-1", "property": "phonon spectrum", "method": {"name": "harmonic phonons by finite displacements in r²SCAN", "program": "The DFT code for the forces and phonopy 4.13 for the interpolation, with our own scripts for the force constants and sums", "known_error": "In our tests of r²SCAN on insulators without moments, the highest optical frequency at Γ, without any longitudinal shift, was typically 1.3% from the measured one (91 crystals) and the entropy at 298 K 1.2% (62), with nine in ten within about 6 and 4%, but one soft polar mode was 30% too low."}, "notes": ["The force constants are from frozen waves at 8 distinct wavevectors, on a superlattice that is at least 13 Å across.", "The LO–TO splitting is from Born charges and ε∞ found by perturbation theory with r²SCAN.", "The optical frequencies at Γ are without the shift of the longitudinal modes.", "The sums over the modes are given whether or not the crystal survives to each temperature, and leave out anharmonicity and thermal expansion.", "An instability between the calculated wavevectors could be missed, as could a weak one to a uniform strain.", "The Debye temperature is that of a Debye spectrum with the same mean frequency, and can lie far from the usual one, which rests on the sound waves.", "The dispersion's lines are in the reciprocal axes of the conventional cell, and run from Γ up to the wave that doubles the primitive cell. A point with * is interpolated, which is least sure for the lowest branches, and can make a real mode imaginary. At ζ = 0 the longitudinal modes have their shift for that direction.", "Wavevectors q are in the reciprocal axes of the conventional cell.", "The remaining notes are on the crystal's structure and ground state.", "r²SCAN makes azides too stable beside N₂. So an azide can seem stable though the real one would release energy by giving off N₂.", "The gap in r²SCAN is typically 20 to 30% too narrow, by our tests."], "caution": "Some of these results are doubtful; see the notes after them.", "structure": {"cell": {"a": 6.835, "b": 7.569, "c": 8.793, "alpha": 71.24, "beta": 82.72, "gamma": 80.39}, "sites": [["Cs", "2i", 0.2424, 0.1806, 0.0956], ["Ca", "2i", 0.3097, 0.1871, 0.6], ["O", "2i", 0.1075, 0.4019, 0.7208], ["N", "2i", 0.0408, 0.8172, 0.4472], ["N", "2i", 0.1852, 0.8664, 0.4661], ["N", "2i", 0.2297, 0.6192, 0.893], ["N", "2i", 0.2559, 0.7743, 0.8705], ["N", "2i", 0.2799, 0.9313, 0.8504], ["N", "2i", 0.3077, 0.436, 0.3387], ["N", "2i", 0.3326, 0.9187, 0.4826], ["N", "2i", 0.3905, 0.5704, 0.2908], ["N", "2i", 0.4709, 0.7044, 0.2421], ["H", "2i", 0.026, 0.5419, 0.3113], ["H", "2i", 0.1565, 0.4909, 0.7612]], "relaxed_in": "r²SCAN", "starting_structure": "a measured one from the Crystallography Open Database"}, "values": {"has_imaginary_modes": null, "highest_frequency_cm-1": 3554, "optical_frequencies_at_gamma_cm-1": [39, 43, 48, 51, 53, 66, 76, 82, 91, 93, 97, 99, 104, 106, 113, 115, 117, 119, 127, 130, 132, 140, 141, 145, 153, 154, 164, 172, 176, 185, 191, 194, 198, 217, 218, 231, 235, 239, 244, 262, 276, 276, 297, 320, 325, 598, 599, 612, 638, 639, 644, 645, 647, 648, 648, 649, 652, 659, 665, 671, 677, 686, 698, 1391, 1392, 1394, 1394, 1402, 1406, 1650, 1650, 2133, 2137, 2153, 2156, 2175, 2183, 3486, 3488, 3533, 3535], "highest_longitudinal_frequency_at_gamma_cm-1": 3554, "frequencies_at_zone_boundary_cm-1": {"q = (1/2, 0, 0)": [25, 35, 37, 44, 47, 50, 60, 66, 76, 80, 87, 92, 96, 102, 102, 106, 113, 114, 117, 124, 124, 132, 132, 136, 138, 140, 148, 150, 156, 164, 167, 183, 189, 192, 201, 203, 208, 210, 223, 239, 249, 258, 271, 276, 280, 288, 323, 324, 598, 608, 620, 638, 639, 641, 643, 645, 646, 649, 649, 650, 660, 665, 670, 677, 689, 694, 1391, 1391, 1394, 1394, 1403, 1406, 1651, 1652, 2137, 2138, 2148, 2153, 2199, 2218, 3487, 3490, 3537, 3549], "q = (0, 0, 1/2)": [26, 28, 31, 35, 39, 52, 53, 58, 67, 69, 85, 89, 93, 97, 101, 109, 110, 113, 115, 118, 119, 126, 132, 135, 138, 141, 145, 154, 154, 164, 170, 177, 183, 189, 194, 195, 220, 221, 232, 236, 241, 244, 262, 277, 296, 299, 323, 328, 598, 601, 617, 638, 640, 645, 646, 647, 648, 649, 650, 652, 659, 665, 672, 679, 700, 701, 1391, 1392, 1394, 1394, 1402, 1406, 1650, 1650, 2131, 2142, 2148, 2168, 2174, 2183, 3488, 3488, 3535, 3535], "q = (1/2, 1/2, 0)": [28, 35, 39, 49, 49, 59, 63, 64, 75, 82, 86, 90, 92, 95, 103, 104, 109, 111, 117, 118, 125, 126, 131, 136, 145, 145, 153, 156, 158, 166, 170, 178, 182, 195, 199, 199, 210, 224, 231, 237, 246, 252, 266, 269, 281, 284, 321, 334, 598, 608, 617, 638, 638, 639, 644, 646, 648, 649, 650, 650, 658, 666, 670, 677, 689, 695, 1391, 1392, 1394, 1394, 1403, 1406, 1650, 1653, 2133, 2145, 2148, 2157, 2166, 2251, 3490, 3495, 3536, 3541], "q = (0, 1/2, 0)": [32, 37, 39, 41, 46, 50, 56, 59, 63, 75, 78, 78, 88, 97, 104, 105, 107, 109, 111, 116, 119, 124, 127, 134, 136, 145, 151, 151, 161, 166, 173, 177, 185, 193, 195, 196, 213, 228, 238, 239, 241, 254, 262, 275, 277, 300, 324, 333, 599, 600, 613, 638, 640, 645, 645, 646, 648, 649, 650, 652, 659, 665, 672, 676, 687, 699, 1391, 1392, 1394, 1394, 1402, 1406, 1650, 1652, 2131, 2138, 2156, 2163, 2200, 2211, 3488, 3495, 3535, 3535], "q = (1/2, 0, 1/2)": [32, 35, 45, 48, 49, 53, 65, 67, 73, 79, 81, 94, 96, 99, 105, 108, 112, 114, 116, 116, 126, 133, 133, 135, 137, 142, 149, 150, 156, 164, 166, 182, 188, 190, 199, 199, 209, 214, 223, 240, 243, 258, 272, 282, 283, 287, 323, 324, 597, 608, 616, 638, 639, 640, 644, 646, 646, 649, 650, 650, 659, 665, 672, 677, 691, 696, 1391, 1391, 1394, 1394, 1403, 1406, 1651, 1652, 2132, 2140, 2148, 2156, 2194, 2213, 3488, 3489, 3540, 3543], "q = (1/2, 1/2, 1/2)": [32, 42, 42, 45, 52, 53, 60, 69, 81, 83, 85, 86, 90, 95, 101, 103, 111, 112, 114, 122, 125, 130, 131, 135, 141, 147, 152, 154, 160, 170, 171, 178, 185, 192, 199, 202, 209, 221, 233, 238, 243, 248, 264, 268, 282, 284, 320, 334, 597, 607, 617, 638, 638, 639, 645, 646, 647, 648, 650, 650, 658, 666, 672, 677, 689, 694, 1391, 1392, 1394, 1394, 1403, 1406, 1651, 1652, 2131, 2139, 2148, 2162, 2183, 2236, 3492, 3493, 3538, 3540], "q = (0, 1/2, 1/2)": [35, 35, 39, 39, 48, 49, 52, 66, 66, 75, 80, 83, 84, 94, 101, 104, 105, 107, 113, 114, 121, 127, 127, 136, 137, 145, 153, 154, 157, 167, 174, 183, 185, 190, 195, 201, 210, 228, 238, 238, 240, 252, 258, 273, 275, 300, 327, 330, 598, 600, 614, 638, 639, 645, 645, 647, 648, 650, 651, 651, 659, 665, 671, 678, 691, 694, 1391, 1392, 1394, 1394, 1402, 1406, 1651, 1651, 2130, 2149, 2159, 2167, 2187, 2193, 3491, 3492, 3534, 3537]}, "dispersion_cm-1": {"(ζ, 0, 0)": {"ζ = 0": [0, 0, 0, 39, 43, 49, 51, 53, 66, 76, 83, 91, 93, 97, 99, 104, 111, 113, 115, 117, 119, 127, 130, 136, 140, 141, 147, 153, 155, 164, 173, 176, 185, 194, 196, 198, 217, 218, 235, 237, 244, 262, 272, 276, 281, 298, 325, 325, 599, 609, 618, 638, 639, 644, 645, 647, 648, 649, 649, 652, 660, 665, 672, 677, 686, 698, 1391, 1391, 1394, 1394, 1402, 1406, 1650, 1651, 2133, 2137, 2153, 2158, 2175, 2220, 3486, 3489, 3533, 3549], "ζ = 1/4*": [16, 24, 34, 39, 48, 50, 56, 63, 71, 80, 88, 88, 96, 100, 101, 103, 110, 114, 117, 120, 121, 129, 131, 133, 139, 141, 147, 157, 160, 162, 169, 183, 187, 190, 197, 201, 211, 215, 222, 239, 242, 264, 272, 275, 281, 294, 324, 325, 599, 609, 618, 638, 639, 643, 645, 646, 647, 648, 650, 651, 660, 665, 671, 677, 687, 696, 1391, 1391, 1394, 1394, 1404, 1405, 1650, 1651, 2135, 2139, 2149, 2153, 2188, 2220, 3486, 3490, 3535, 3549], "ζ = 1/2": [25, 35, 37, 44, 47, 50, 60, 66, 76, 80, 87, 92, 96, 102, 102, 106, 113, 114, 117, 124, 124, 132, 132, 136, 138, 140, 148, 150, 156, 164, 167, 183, 189, 192, 201, 203, 208, 210, 223, 239, 249, 258, 271, 276, 280, 288, 323, 324, 598, 608, 620, 638, 639, 641, 643, 645, 646, 649, 649, 650, 660, 665, 670, 677, 689, 694, 1391, 1391, 1394, 1394, 1403, 1406, 1651, 1652, 2137, 2138, 2148, 2153, 2199, 2218, 3487, 3490, 3537, 3549]}, "(0, ζ, 0)": {"ζ = 0": [0, 0, 0, 39, 43, 48, 51, 58, 66, 79, 83, 91, 93, 97, 99, 104, 106, 113, 115, 117, 119, 127, 130, 133, 140, 141, 145, 153, 157, 164, 176, 180, 187, 194, 196, 198, 217, 218, 233, 235, 239, 244, 262, 276, 295, 310, 325, 325, 599, 601, 613, 638, 640, 644, 645, 647, 648, 649, 649, 652, 659, 665, 672, 677, 687, 698, 1391, 1392, 1394, 1394, 1402, 1406, 1650, 1652, 2137, 2144, 2153, 2170, 2175, 2218, 3486, 3495, 3533, 3536], "ζ = 1/4*": [21, 23, 33, 42, 46, 49, 52, 53, 64, 70, 80, 87, 96, 96, 100, 104, 106, 107, 114, 115, 120, 127, 129, 133, 137, 140, 150, 159, 161, 166, 172, 177, 179, 192, 195, 203, 214, 230, 231, 234, 244, 246, 261, 275, 290, 304, 323, 330, 599, 601, 613, 638, 640, 645, 645, 647, 648, 649, 650, 652, 659, 665, 672, 677, 687, 699, 1391, 1392, 1394, 1395, 1402, 1406, 1650, 1652, 2134, 2141, 2155, 2165, 2189, 2215, 3487, 3495, 3534, 3536], "ζ = 1/2": [32, 37, 39, 41, 46, 50, 56, 59, 63, 75, 78, 78, 88, 97, 104, 105, 107, 109, 111, 116, 119, 124, 127, 134, 136, 145, 151, 151, 161, 166, 173, 177, 185, 193, 195, 196, 213, 228, 238, 239, 241, 254, 262, 275, 277, 300, 324, 333, 599, 600, 613, 638, 640, 645, 645, 646, 648, 649, 650, 652, 659, 665, 672, 676, 687, 699, 1391, 1392, 1394, 1394, 1402, 1406, 1650, 1652, 2131, 2138, 2156, 2163, 2200, 2211, 3488, 3495, 3535, 3535]}, "(0, 0, ζ)": {"ζ = 0": [0, 0, 0, 39, 43, 48, 51, 53, 66, 83, 86, 92, 93, 99, 102, 104, 106, 114, 115, 118, 119, 127, 130, 132, 140, 142, 145, 153, 155, 164, 172, 176, 187, 194, 194, 198, 218, 218, 232, 235, 242, 244, 262, 276, 294, 301, 324, 325, 599, 601, 619, 638, 640, 644, 645, 647, 648, 649, 649, 652, 659, 665, 673, 677, 698, 702, 1391, 1391, 1394, 1394, 1402, 1406, 1650, 1651, 2135, 2137, 2153, 2162, 2175, 2183, 3486, 3489, 3533, 3536], "ζ = 1/4*": [12, 17, 29, 38, 39, 48, 52, 54, 66, 80, 85, 89, 95, 96, 101, 107, 108, 114, 115, 117, 120, 126, 130, 135, 139, 141, 145, 153, 154, 164, 171, 176, 186, 191, 194, 196, 219, 219, 232, 235, 242, 244, 262, 276, 295, 300, 323, 327, 599, 601, 618, 638, 640, 645, 645, 647, 648, 649, 649, 652, 659, 665, 672, 678, 699, 702, 1391, 1391, 1394, 1394, 1402, 1406, 1650, 1651, 2132, 2141, 2149, 2165, 2175, 2183, 3486, 3489, 3534, 3536], "ζ = 1/2": [26, 28, 31, 35, 39, 52, 53, 58, 67, 69, 85, 89, 93, 97, 101, 109, 110, 113, 115, 118, 119, 126, 132, 135, 138, 141, 145, 154, 154, 164, 170, 177, 183, 189, 194, 195, 220, 221, 232, 236, 241, 244, 262, 277, 296, 299, 323, 328, 598, 601, 617, 638, 640, 645, 646, 647, 648, 649, 650, 652, 659, 665, 672, 679, 700, 701, 1391, 1392, 1394, 1394, 1402, 1406, 1650, 1650, 2131, 2142, 2148, 2168, 2174, 2183, 3488, 3488, 3535, 3535]}}, "density_of_states": {"bin_width_cm-1": 200, "percent_of_modes": [42, 15, 1, 20, 0, 0, 5, 2, 2, 0, 6, 1, 0, 0, 0, 0, 0, 5]}, "mean_frequency_cm-1": 686, "mean_frequency_by_element_cm-1": {"Cs": 53, "Ca": 202, "O": 368, "N": 626, "H": 1678}, "debye_temperature_of_the_mean_frequency_K": 1317, "widest_gap_cm-1": 1235, "branch_groups": [{"branches": 48, "range_cm-1": [0, 334], "kinetic_energy_percent": {"N": 62, "Ca": 12, "Cs": 12, "O": 11}}, {"branches": 3, "range_cm-1": [596, 620], "kinetic_energy_percent": {"H": 82, "N": 14}}, {"branches": 13, "range_cm-1": [638, 679], "kinetic_energy_percent": {"N": 86, "H": 13}}, {"branches": 2, "range_cm-1": [686, 702], "kinetic_energy_percent": {"H": 77, "N": 21}}, {"branches": 4, "range_cm-1": [1390, 1395], "kinetic_energy_percent": {"N": 100}}, {"branches": 2, "range_cm-1": [1402, 1406], "kinetic_energy_percent": {"N": 100}}, {"branches": 2, "range_cm-1": [1650, 1653], "kinetic_energy_percent": {"H": 93}}, {"branches": 6, "range_cm-1": [2130, 2251], "kinetic_energy_percent": {"N": 100}}, {"branches": 2, "range_cm-1": [3486, 3499], "kinetic_energy_percent": {"H": 96}}, {"branches": 2, "range_cm-1": [3533, 3554], "kinetic_energy_percent": {"H": 92}}], "zero_point_energy_meV_per_atom": 127.6, "vibrational_free_energy_meV_per_atom": {"50 K": 127, "100 K": 124, "200 K": 111, "298 K": 91, "600 K": -1, "1000 K": -171}, "vibrational_entropy_J_per_K_mol_atoms": {"50 K": 3.3, "100 K": 8.5, "200 K": 16.6, "298 K": 22.6, "600 K": 35.2, "1000 K": 45.8}, "isochoric_heat_capacity_J_per_K_mol_atoms": {"50 K": 5.2, "100 K": 9.7, "200 K": 13.8, "298 K": 16.1, "600 K": 19.7, "1000 K": 21.9}, "isochoric_specific_heat_at_298_K_J_per_g_K": 0.711, "mean_on_site_force_constant_N_per_m": {"Cs": 28, "Ca": 115, "O": 564, "N": 700, "H": 267}, "rms_displacement_along_one_axis_at_298_K_Å": null, "rms_displacement_along_one_axis_at_0_K_Å": null, "rms_displacement_by_axis_at_298_K_Å": null}, "ground_state": {"method": "r²SCAN", "program": "dft", "energy_above_hull_meV_per_atom": 206, "magnetic_order": "none"}, "notes_on_the_results": {"notes": ["The mode of 26 cm⁻¹ at q = (0, 0, 1/2) is within the calculation's noise of zero, and so might be imaginary.", "The zone's boundary is listed only where a wave doubles the cell. The softest mode there has 65% of its kinetic energy on Cs and 27% on N. Cs moves furthest.", "A mode at Γ or on the zone's boundary is too soft, beside the calculation's noise, to be sure of its frequency or that it's real, so the displacements are unsettled and may be far off, and the sums at 50 to 200 K are less sure than the rest."]}, "run_times": {"this_property": ["r²SCAN single point, 379 runs: from 6 s (28 atoms, 32 k-points) to 26 s (56 atoms, 16 k-points) on 16 vCPUs, summing to 97 min.", "r²SCAN DFPT permittivity and Born charges with their ground state (28 atoms, 24 k-points, further k-points of its own for the field's response): 17 s on 16 vCPUs (Intel Xeon).", "phonopy, phonon spectrum and thermal properties from given force constants (28 atoms): 13 s on 4 vCPUs (AMD EPYC).", "phonopy, phonon density of states from given force constants (28 atoms): 5 s on 4 vCPUs (AMD EPYC).", "phonopy, phonon dispersion from given force constants (28 atoms): 2 s on 4 vCPUs (AMD EPYC).", "Together these used 26 vCPU-hours."]}}